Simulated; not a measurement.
{"formula": "Tl2CO3", "space_group": "C2/m", "property": "orbital make-up of the electronic states", "method": {"name": "r²SCAN+rVV10, with Löwdin's projections of the states", "program": "our DFT code", "known_error": "In our tests on 61 crystals, our DFT code and VASP agreed within 0.05 eV on a centre and 1 point on a share nine times in ten, but another choice of orbitals often changes a share by 10 to 60% of itself, and typically moves a centre by 0.1 eV, or by 0.3 for an early metal's d and 0.7 for a metal's p."}, "notes": ["Our DFT code projects the states on free atoms' orbitals, made orthogonal by Löwdin's method, and our own script averages over energy, so counts and shares are approximate.", "A shell's centre is the mean energy of the middle 80% of its filled states, over all its element's atoms, and its marks are the means around their 10% and 90% points. Its count includes its share of the bonds, so a formally empty shell has one too.", "What a shell has below the lowest energy that is counted, as in the 2s bands of N, O and F, is left out, so its count can be short.", "Energies are from the valence-band top, and states are counted down to −12 eV, or −17 for Tl 6s. A shell may have gaps between its marks, so its centre is a mean and needn't be a level. Weight in a distant band can pull a mark far out, and the centre too.", "The shares of the highest filled and the lowest empty state are means over any states that are degenerate with them. Those within 0.3 eV can differ, since a flatter band nearby can outweigh that state.", "The rest of the states lies in shells that aren't named, such as most elements' outer s, or in no orbital, as between the atoms.", "These states are calculated without spin–orbit coupling, which would split Tl 6p.", "The remaining notes are on the crystal's structure and ground state.", "The gap in r²SCAN+rVV10 is typically 20 to 30% too narrow, by our tests.", "With spin–orbit coupling a gap in r²SCAN+rVV10 is usually too narrow, so it needn't be nearer the real one than the gap without."], "structure": {"cell": {"a": 12.233, "b": 5.34, "c": 7.462, "beta": 122.83}, "sites": [["Tl", "4i", 0.0825, 0, 0.3056], ["Tl", "4i", 0.3652, 0, 0.2401], ["C", "4i", 0.3386, 0, 0.8064], ["O", "4i", 0.3333, 0, 0.6302], ["O", "8j", 0.1582, 0.2906, 0.103]], "relaxed_in": "r²SCAN+rVV10", "starting_structure": "a calculated one from the Materials Project"}, "values": {"filled_shells": {"Tl 6s": {"electrons_per_atom": 1.7, "centre_eV": -2.93, "lower_mark_eV": -5.8, "upper_mark_eV": -0.4}, "Tl 6p": {"electrons_per_atom": 0.7, "centre_eV": -3.32, "lower_mark_eV": -7.5, "upper_mark_eV": -0.7}, "C 2p": {"electrons_per_atom": 1.4, "centre_eV": -6.1, "lower_mark_eV": -6.7, "upper_mark_eV": -4.8}, "O 2p": {"electrons_per_atom": 4.7, "centre_eV": -3.27, "lower_mark_eV": -7.1, "upper_mark_eV": -0.5}}, "shares_within_0.3_eV_of_the_valence_band_top_percent": {"O 2p": 58, "Tl 6s": 36, "Tl 6p": 4, "the rest": 2}, "shares_within_0.3_eV_of_the_conduction_band_bottom_percent": {"Tl 6p": 73, "O 2p": 10, "Tl 6s": 7, "C 2p": 2, "the rest": 8}, "shares_of_the_highest_filled_state_percent": {"O 2p": 55, "Tl 6s": 42, "Tl 6p": 2, "the rest": 1}, "shares_of_the_lowest_empty_state_percent": {"Tl 6p": 74, "O 2p": 11, "Tl 6s": 4, "C 2p": 2, "the rest": 9}}, "ground_state": {"method": "r²SCAN+rVV10", "program": "our DFT code", "energy_above_hull_meV_per_atom": 0, "magnetic_order": "none"}, "run_times": {"this_property": ["Our DFT code, r²SCAN+rVV10 single point with density of states (12 atoms, 6×6×6 k-mesh, 13×13×13 k-mesh for the density of states): 32 s on 16 vCPUs (AMD EPYC)."]}}